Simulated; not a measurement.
{"formula": "Ta5VSn2", "space_group": "P-4m2", "property": "plasma frequency and Fermi velocity", "method": {"name": "r²SCAN", "program": "The DFT code and BoltzTraP2 26.3.1", "known_error": "In our tests on 28 metals, its plasma frequencies missed the measured ones by 13% in the median and were mostly too high, most of all in the magnets Fe and FeSn, at 1.7 and 2.6 times the measured."}, "notes": ["BoltzTraP2 interpolated the bands from 195 irreducible k-points. The sums over the Fermi surface are at 300 K, without spin–orbit coupling. The plasma frequency is Drude's, unscreened. All electrons are taken to have one mean free path λ, which isn't calculated. Correlations that make electrons heavier are left out.", "These are the figures of the magnetic order that is given, and can change much with that order.", "The remaining notes are on the crystal's structure and ground state.", "r²SCAN puts grey tin, the reference for Sn, about 0.1 eV per atom too far below white tin, the metal (against the real difference in Mehl et al., arXiv:2010.07168). So a metal's formation energy can be about 0.1 eV too high for each Sn atom, as our fit to measured intermetallics also finds, with a wide scatter. That changes its energy above the hull only where elemental Sn is a competing phase.", "r²SCAN can give a metal moments that are too large, or that the real one lacks, and can choose the wrong order."], "values": {"plasma_frequency_eV": 2.41, "rms_fermi_velocity_1e5_m_per_s": 2.13, "resistivity_times_mean_free_path_1e-16_ohm_m2": 19.9, "lowest_plasma_frequency_eV": 2.29, "highest_plasma_frequency_eV": 2.62, "resistivity_times_mean_free_path_along_best_axis_1e-16_ohm_m2": 18.3, "resistivity_times_mean_free_path_along_worst_axis_1e-16_ohm_m2": 20.8}, "structure": {"cell": {"a": 5.26, "c": 5.24}, "sites": [["Ta", "1a", 0, 0, 0], ["Ta", "4k", 0.2501, 0.5, 0.2414], ["V", "1d", 0, 0, 0.5], ["Sn", "2g", 0, 0.5, 0.7409]], "relaxed_in": "r²SCAN", "starting_structure": "a calculated one from the Open Quantum Materials Database"}, "ground_state": {"method": "r²SCAN", "program": "dft", "energy_above_hull_meV_per_atom": 28, "magnetic_order": "antiferromagnetic"}, "notes_on_the_results": {"notes": ["The plasma frequency is 2.29 eV in the ab plane and 2.62 along c, with a root mean square of 2.41. On their own k-mesh, these sums have 0.88 states per eV and atom at the Fermi level.", "The resistivity times λ is 20.8 × 10⁻¹⁶ Ω m² in the ab plane and 18.3 along c, with a harmonic mean of 19.9."]}, "run_times": {"this_property": ["r²SCAN single point with band energies, 5 runs (16 atoms, 300 k-points, spin-polarised): from 40 s (bands at 36 k-points) to 3.7 min (bands at 195 k-points) on 16 vCPUs, summing to 10 min.", "BoltzTraP2, band interpolation and Boltzmann transport, 3 runs (16 atoms): from 5 s (32 bands, 36 irreducible k-points) to 6 s (32 bands, 195 irreducible k-points) on 4 vCPUs (Intel Xeon), summing to 16 s.", "Together these used 2.7 vCPU-hours."]}}